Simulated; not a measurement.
{"property": "binding of a point defect to a dislocation", "host": "AlSb", "host_structure": "zinc-blende", "dislocation": "90° Shockley partial", "burgers_vector": "1/6⟨112⟩, 2.52 Å long", "line": "⟨110⟩", "glide_plane": "{111}", "core": "Al core", "form": "glide set, with the double-period reconstruction", "defect": "Sb vacancy", "series": ["Substitutes for Sb, and its vacancy, at the 90° Shockley partial (Al core; double period) in AlSb, by defect", "Sb vacancy at the dislocations of AlSb, by dislocation"], "definition": "The defect's energy in the perfect crystal less that at its best place found at the core, each over the same cell without it, so that a positive value means attraction. The defect is defined by the atoms added and removed, and may take any shape. The main value has the Fermi level at the middle of each method's own gap, and on each side the charge that HSE06 makes stable there, among those found. The cores' own bands keep their filling.", "cell": "A periodic cell of 576 atoms, 17.5 Å long along the line, has two straight dislocations of opposite sign, joined by a ribbon of intrinsic stacking fault. Each lies 21 Å from the nearest other, and the cell was strained to cancel its mean stress, except along the line. The two cores are chemically unlike, and can carry opposite charges, which shifts each one's electrostatic potential. One dislocation takes the defect.", "method": "Plane-wave PAW DFT in our DFT code, at 0 K, with no vibrations or spin–orbit coupling. Every run has a cutoff of 330 eV (the middle of its fade, and below the program's default for many elements), with our DFT code's larger frozen core for Sb, and Gaussian smearing of 0.01 eV. r²SCAN relaxed the structures, at its own lattice. The values in HSE06 and a dielectric-dependent r²SCAN hybrid (9.7% exact exchange, which is 1/ε∞ in r²SCAN) are single points on those. Each supercell's energy follows our DFT code's search for lower electronic states, magnetic ones included. The reference is a perfect supercell of 576 atoms with the same length along the line. Forces are under 0.02 eV/Å, at the k-point (¼, ¼, ¼). Charged cells have Kumagai and Oba's correction, with r²SCAN's static permittivity (a mean of 11.6), and the two cells are aligned by the potential at the atoms farthest from the cores. A charge counts only where our own test finds its carriers bound to the defect, and not spread through the cell or along a core. A carrier that only a hybrid's own relaxation would trap is missed.", "search": "At the core the learned potential PET-MAD made 64 relaxations, from unlike sites and from random leaps. At each charge of the main search another learned potential relaxed 44 starts. In 176 more in all, a neighbour had filled the vacancy. DFT relaxed 29 structures: the lowest of those and some sites picked for their strain or bonding, and at other charges its own lowest and some with a bond opened. The perfect crystal was searched likewise, with 34 in DFT.", "known_errors": "This kind of calculation missed its small check against measurements. In Si, r²SCAN binds neutral O 44% and neutral B 90% more strongly than measured, and neutral Au 53% more weakly, though measurements average over sites. A weaker check of sites, mostly against images of nitride alloys, passed with 9 of 10: in eight cases in GaN, AlN and diamond (four from one experiment) r²SCAN puts the solute on the observed side of the core, as its size alone would, and in GaN it picks the dislocation that gathers more Al, but not the one that gathers more Mg. Binding energies in other hosts, and the charge levels, are unchecked. In 15 repeats, a cell with 1.8 times the atoms changed r²SCAN's binding by 0.025 eV (3%) on average, and by up to 0.08 eV (20%) for a charged dopant in GaAs. In 5, a longer line changed it by 0.016 eV (1%) on average. In 29 random cases, two searches from different seeds, one twice as wide and neither with exchanges of atoms, gave main values within 0.05 eV in 25. For a vacancy and an interstitial in SiC they differed by 0.6 and 0.7 eV (19 and 66%). In 6 cases the energy at some charge differed by over 0.1 eV, so the other charges and the levels are less sure. On 67 bindings in 14 semiconductors, r²SCAN in VASP differed by 0.024 eV (2%) on average, and at most by 0.18 eV (43%), for Cu in InP. That leaves out five in which VASP ended in another spin state, and those in which it gave no value. In 58 tests of r²SCAN, PBEsol and RPBE on small cells, these settings gave forces within 0.5% of those at 600 eV with the default cores.", "doubts": ["A charged defect's binding here includes the electrostatic potential of a charged line, which depends on the distance to the other core, and in a real crystal on its screening."], "charge": {"at_the_core": 1, "in_the_perfect_crystal": -1}, "binding_energy_eV": {"r²SCAN": 1.06, "HSE06": 1.24, "dielectric-dependent r²SCAN hybrid": 1.21}, "agreement": "All find attraction. They span 0.18 eV, or 15% of their mean size.", "by_charge": {"+3": {"r²SCAN at the core": "2 Al at 1.07–2.43 Å from the defect's middle, 0.0 μB, but not stable while the clean core is neutral, so the core itself may hold these carriers", "r²SCAN in the perfect crystal": "4 Al at 3.29 Å from the defect's middle, 0.0 μB, and metastable, as freeing carriers to a band gains 0.21 eV"}, "+2": {"r²SCAN at the core": "2 Al at 2.09–2.20 Å from the defect's middle, 1.0 μB, but not stable while the clean core is neutral, so the core itself may hold these carriers", "r²SCAN in the perfect crystal": "4 Al at 2.94–2.99 Å from the defect's middle, 1.0 μB, and metastable, as freeing carriers to a band gains 0.19 eV"}, "+1": {"r²SCAN at the core": "2 Al at 2.13–2.20 Å from the defect's middle, 0.0 μB", "r²SCAN in the perfect crystal": "2 Al at 2.14–2.15 Å from the defect's middle, 0.0 μB", "binding_eV": {"r²SCAN": 1.57, "HSE06": 1.63}}, "0": {"r²SCAN at the core": "3 Al at 1.91–2.68 Å from the defect's middle, 1.0 μB", "r²SCAN in the perfect crystal": "3 Al at 2.08–2.48 Å from the defect's middle, 1.0 μB", "binding_eV": {"r²SCAN": 1.49}}, "−1": {"r²SCAN at the core": "3 Al at 1.24–2.62 Å from the defect's middle, 0.0 μB", "r²SCAN in the perfect crystal": "4 Al at 2.17–2.19 Å from the defect's middle, 0.0 μB", "binding_eV": {"r²SCAN": 0.97, "HSE06": 1.03}}, "−2": {"r²SCAN at the core": "not calculated", "r²SCAN in the perfect crystal": "3 Sb + 1 Al at 2.37–2.81 Å from the defect's middle, 1.0 μB"}, "−3": {"r²SCAN at the core": "changes the other dislocation's bonds, probably by passing carriers to it", "r²SCAN in the perfect crystal": "3 Sb + 1 Al at 2.37–2.81 Å from the defect's middle, 0.0 μB"}}, "charge_levels": {"about": "Transitions between the charges that count, in eV above the perfect crystal's valence edge, so with no shallow, hydrogen-like ones. HSE06 has only the charges that r²SCAN makes stable, or nearly so, in or near its gap, at the core or in the crystal. The core's are given only within the window in which the clean core stays neutral, as judged by the clean array's bands and by opening a bond to trap two carriers.", "r²SCAN": {"crystal's_gap": 1.52, "in_the_perfect_crystal": {"+1/−1": 0.5, "−1/−3": 0.97}, "window": [0.31, 0.85], "at_the_core": {"+1/0": 0.69}, "binding_eV_with_the_Fermi_level_at_the_window's_ends": [1.57, 1.04]}, "HSE06": {"crystal's_gap": 1.79, "in_the_perfect_crystal": {"+3/+1": 0.14, "+1/−1": 0.7, "−1/−3": 1.17}, "window": [0.37, 1.15], "at_the_core": {"+1/0": 0.96, "0/−1": 1.05}, "binding_eV_with_the_Fermi_level_at_the_window's_ends": [1.63, 1.03]}}, "by_place": {"about": "r²SCAN's binding at each unlike place that it relaxed, with the charge +1 there and in the perfect crystal. It leaves out 1 where the defect didn't hold that charge or the other dislocation changed, which may be lower.", "columns": ["x from the core's middle (Å)", "y", "the clean site's volume (% over the crystal's)", "nearest atoms", "binding (eV)"], "rows": [[0.8, -0.6, 2.0, "2 Al at 2.13–2.20 Å from the defect's middle", 1.57], [-0.8, -0.7, 2.3, "2 Al at 2.13–2.22 Å from the defect's middle", 1.56], [0.8, -0.7, 2.0, "2 Al at 2.29–2.41 Å from the defect's middle", 1.53], [12.5, 10.0, 0.1, "4 Al at 2.52–2.57 Å from the defect's middle", -0.07, "between the dislocations"]]}, "structures_in_r²SCAN": {"about": "Of the main states. Atoms are given in Å from the middle of the defect, with z along the line, and at the core y normal to {111}. The crystal's nearest neighbours are 2.68 Å apart.", "clean_core": {"period_ang": 8.74, "in_8.74_ang_of_line": {"rings_of_3_4_5_or_7_atoms": {"5": 4, "7": 8}, "atoms_without_their_four_usual_neighbours": {"Al bonded to 1 Al and 3 Sb": 4}}, "shortest_and_longest_bonds_ang": {"Al–Sb": [2.62, 2.8], "Al–Al": [2.6, 2.6]}, "least_and_greatest_bond_angle_deg": [91, 136]}, "at_the_core": {"ang_from_the_core's_middle": 1.0, "side": "away from the extra half-plane (stretched)", "clean_site's_Voronoi_volume_percent_over_the_crystal's": 2.0, "clean_site's_neighbours": {"Al": 4}, "electron's_potential_energy_at_the_clean_site_over_the_far_atoms'_eV": 0.45, "nearest_atoms": "2 Al at 2.13–2.20 Å from the defect's middle", "ang_off_its_site": 0.17, "host_atoms_that_moved_over_0.3_bonds": 1, "moment_added_to_the_cell_muB": 0.0, "charge_correction_eV": 0.06, "atoms": ["Al -0.89 0.87 1.73", "Al 1.80 0.92 0.86", "Al -0.83 -3.16 0.57", "Sb 3.28 0.04 -1.37", "Al -3.51 0.90 0.77", "Sb -0.79 3.39 -1.69", "Al -0.08 1.55 -3.56", "Sb 0.48 -3.47 -1.71", "Al 3.13 -2.63 -1.58", "Sb 3.33 0.03 2.93", "Sb -0.81 3.46 2.66", "Sb 2.74 3.47 0.58", "Al 2.42 1.11 -3.68", "Sb 0.53 -3.57 2.81", "Sb -1.46 -0.06 4.37", "Sb -1.77 -0.22 -4.41"]}, "in_the_perfect_crystal": {"nearest_atoms": "4 Al at 2.17–2.19 Å from the defect's middle", "ang_off_its_site": 0.0, "host_atoms_that_moved_over_0.3_bonds": 0, "moment_added_to_the_cell_muB": 0.0, "charge_correction_eV": 0.05, "atoms": ["Al 1.91 0.93 0.44", "Al -0.24 -2.12 -0.43", "Al -1.08 0.25 -1.88", "Al -0.60 0.93 1.88", "Sb 3.47 0.06 -1.89", "Sb 1.10 -3.30 1.89", "Sb -1.19 3.18 -2.05", "Sb -3.39 0.06 2.05", "Sb 2.49 3.56 0.08", "Sb -2.52 -3.54 -0.08", "Sb -0.02 -0.06 -4.35", "Sb -3.75 -0.06 -2.21", "Sb -1.19 3.56 2.21", "Sb 1.20 -3.54 -2.24", "Sb 3.74 0.05 2.24", "Sb 0.05 0.04 4.36"]}}, "run_times": ["r²SCAN relaxation of the host alone in the dipole's cell, with a search for lower electronic states, in our DFT code (576 atoms): 659 s on 32 vCPUs (AMD EPYC).", "a search of a defect's sites and shapes, with the learned potential PET-MAD, 2 runs (576 atoms): 207 to 298 s each on 16 vCPUs (AMD EPYC).", "r²SCAN relaxation of the defect in the dipole's cell, with a search for lower electronic states, in our DFT code, 29 runs (575 atoms): 38 to 105 s each on one H100.", "relaxations with a learned potential, and not DFT, 23 runs (575 atoms): 5 to 12 s each on one shared H100.", "HSE06 single point of the defect in the dipole's cell, with a search for lower electronic states, in our DFT code, 5 runs (575 atoms): 61 to 70 s each on one H100.", "HSE06 single point of the host alone in the dipole's cell, with a search for lower electronic states, in our DFT code (576 atoms): 63 s on one H100.", "r²SCAN relaxation of carriers that the clean core traps, in the dipole's cell, with a search for lower electronic states, in our DFT code, 2 runs (576 atoms): 35 to 84 s each on one H100.", "HSE06 single point of carriers that the clean core traps, in the dipole's cell, with a search for lower electronic states, in our DFT code (576 atoms): 69 s on one H100.", "dielectric-dependent r²SCAN hybrid single point of the defect in the dipole's cell, with a search for lower electronic states, in our DFT code (575 atoms): 88 s on one H100.", "dielectric-dependent r²SCAN hybrid single point of the host alone in the dipole's cell, with a search for lower electronic states, in our DFT code (576 atoms): 90 s on one H100.", "r²SCAN relaxation of the host alone in the perfect supercell, with a search for lower electronic states, in our DFT code (576 atoms): 31 s on one H100.", "r²SCAN relaxation of the defect in the perfect supercell, with a search for lower electronic states, in our DFT code, 34 runs (575 atoms): 35 to 225 s each on one H100.", "HSE06 single point of the defect in the perfect supercell, with a search for lower electronic states, in our DFT code, 5 runs (575 atoms): 59 to 65 s each on one H100.", "HSE06 single point of the host alone in the perfect supercell, with a search for lower electronic states, in our DFT code (576 atoms): 67 s on one H100.", "dielectric-dependent r²SCAN hybrid single point of the defect in the perfect supercell, with a search for lower electronic states, in our DFT code (575 atoms): 89 s on one H100.", "dielectric-dependent r²SCAN hybrid single point of the host alone in the perfect supercell, with a search for lower electronic states, in our DFT code (576 atoms): 93 s on one H100."]}